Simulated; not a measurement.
{"formula": "MgZnCoF6", "space_group": "P-31c", "property": "magnetic ordering temperature, exchange couplings and magnons", "method": {"name": "r²SCAN+U (U = 2.3 eV on Co) fit to collinear orders' energies, with a classical Monte Carlo", "program": "The DFT code and UppASD 6.0.2", "known_error": "On oxides and fluorides with a U it was mostly too low, and came within a quarter of the measured ordering temperature for 7 of 9 in our first test but only 1 of 11 in a second, where it gave 0.1 to 2 times the measured one, and it was far too high for a ferromagnetic iodide."}, "notes": ["These values belong to the calculated collinear order, which may well not be the real one, and another order would have others.", "The couplings are from the energies of collinear orders, with the relaxed crystal held. 11 runs were made, in cells of up to 36 atoms. The k-meshes have 24 to 48 points.", "The Curie–Weiss temperature is much rougher than an ordering temperature, and can have the wrong sign where couplings compete.", "A coupling's neighbours are the number of such pairs that an atom of its first site has, on average.", "With the same couplings, quantum spins S would have mean-field and Curie–Weiss temperatures (S + 1)/S times as large as these classical ones.", "With a U the couplings and magnons may still be too strong. Classical spins order too low, which can hide that in the temperature.", "The remaining notes are on the crystal's structure and ground state.", "In our tests on five chlorides and bromides, the gap in r²SCAN with a U was up to 1.5 eV too narrow. We have tested no fluoride, whose gap may be several eV too narrow.", "r²SCAN+U can choose the wrong magnetic order, or give one to a crystal that really has none."], "caution": "The crystal's structure or ground state is in some doubt; see the notes after the results.", "values": {"curie_temperature_K": 0.29, "mean_field_temperature_K": 0.36, "curie_weiss_temperature_K": 0.36, "model_keeps_the_order": true, "magnon_bandwidth_meV": 0.084, "spin_wave_stiffness_meV_Å2": 0.29, "exchange_stiffness_pJ_per_m": 0.0, "mean_spins_with_what_they_induce_μB": {"Co": 3.0}, "chief_couplings": [{"pair": "Co–Co", "distance_Å": 5.12, "neighbours": 6, "J_meV": 0.01}, {"pair": "Co–Co", "distance_Å": 5.31, "neighbours": 6, "J_meV": 0.0}, {"pair": "Co–Co", "distance_Å": 7.38, "neighbours": 6, "J_meV": 0.0}]}, "structure": {"cell": {"a": 5.124, "c": 8.819}, "sites": [["Mg", "2b", 0, 0, 0], ["Zn", "2c", "1/3", "2/3", 0.25], ["Co", "2d", "2/3", "1/3", 0.25], ["F", "12i", -0.0023, 0.3256, 0.6274]], "relaxed_in": "r²SCAN+U (U = 2.3 eV on Co)", "starting_structure": "a calculated one from the Alexandria database"}, "ground_state": {"method": "r²SCAN+U", "program": "dft", "energy_above_hull_meV_per_atom": 34, "magnetic_order": "ferromagnetic", "kind_of_order_is_decided_in_this_method": false}, "notes_on_the_results": {"notes": ["They are fitted to E = −Σ J e·e over pairs of unit vectors, so a positive J favours parallel spins. There are 4 couplings, out to 8.8 Å, which take in those of longer bonds. Of the couplings, 1 is too small to tell from none, and taken as none. The fit misses the energies by 0.00 meV per spin, where those energies span 0.06 meV per spin.", "All of one atom's couplings add up to: Co +0.09 meV.", "In the model this order is stable against every small turn, so no spiral, canting or other order lies lower.", "The magnons are from linear spin-wave theory without anisotropy. Their stiffness is the geometric mean of three principal values that run from 0.22 to 0.33 meV Å².", "The remaining notes are on the crystal's structure and ground state.", "The magnetic order is undecided, since the lowest states are too close to rank with confidence."]}, "run_times": {"this_property": ["r²SCAN+U single point, 2 runs (18 atoms, 48 k-points, spin-polarised): 12 to 17 s each on 4 vCPUs (AMD EPYC).", "r²SCAN+U single point, 9 runs (36 atoms, spin-polarised): from 8 s to 25 s (both of those: 24 k-points) on 16 vCPUs (AMD EPYC), summing to 2.1 min.", "UppASD, classical Heisenberg Monte Carlo temperature scan with the model's ground state and spin waves (2 spins and 18 couplings per cell, supercells of some thousands of spins): 30 s on 16 vCPUs (AMD EPYC).", "Together these used 43 vCPU-minutes."]}}